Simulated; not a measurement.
{"formula": "Y4Hf3O12", "space_group": "P-1", "property": "doping limits", "method": {"name": "r²SCAN supercells of the charged native defects, at one k-point, corrected for their size, and set against HSE06's band edges", "program": "VASP 6.6.1, with our DFT code for the band edges and the permittivity, and pydefect 0.10.1 for the correction", "known_error": "Where two crystals' limits differed by 0.75 eV or more, the one with the lower value had reached the higher measured carrier density in 26 of 26 p-type pairs, mostly against three oxides, and 36 of 47 n-type ones, and in wide gaps the limits can be too hopeful by 0.7 eV or more."}, "notes": ["The limits are from vacancies of Y, Hf and O; interstitial Y, Hf and O; the antisites O on Y, O on Hf, Y on O, Hf on O, Hf on Y and Y on Hf. Of the sites of Y and O, only three each were calculated. Net charges are in brackets, with any spin. With its electrons paired, each is taken at its usual charges, or, if it has none, at growing charges of both signs, up to one that is too great for it, and beyond 4 only as far as its ions' full charges lead. Unpaired electrons are tried where one of those states has a level for them. A listed state needn't be the defect's stable one anywhere in the gap, and at a high charge may include carriers that the host traps beside it. The supercell has 114 atoms, and its images lie 9.7 Å apart. There, at one mean-value k-point, away from Γ, VASP relaxed 149 defect structures with PBEsol, and then, with r²SCAN, each defect's best at each charge that it held. A relaxation stops, often at its first step in the second functional, once it is predicted to gain under 4 meV more in the first or 8 meV in the second, and that gain is counted. One that runs out of steps may have up to 50 meV left. The size correction (after Kumagai and Oba) uses a static permittivity of 17 to 21 by axis.", "A limit is the Fermi level at which the first of these native defects costs nothing, and says nothing of whether a dopant dissolves or is shallow.", "The remaining notes are on the crystal's structure and ground state.", "The gap in r²SCAN is typically 20 to 30% too narrow, by our tests."], "caution": "The crystal's structure or ground state is in some doubt; see the notes after the results.", "values": {"host_band_gap_eV": 6.12, "p_type_limit_above_valence_band_eV": 2.0, "n_type_limit_below_conduction_band_eV": 1.41, "growth_for_these_limits": "the best for each doping"}, "structure": {"cell": {"a": 6.336, "b": 6.432, "c": 12.714, "alpha": 99.26, "beta": 99.21, "gamma": 99.31}, "sites": [["Y", "2i", 0.1139, 0.1332, 0.4016], ["Y", "2i", 0.1909, 0.3888, 0.6822], ["Y", "2i", 0.2045, 0.3902, 0.1815], ["Y", "2i", 0.358, 0.6951, 0.9483], ["Hf", "2i", 0.1073, 0.1426, 0.9055], ["Hf", "2i", 0.3525, 0.6708, 0.4476], ["Hf", "2i", 0.4911, 0.9929, 0.7467], ["O", "2i", 0.0647, 0.8337, 0.9622], ["O", "2i", 0.0698, 0.4129, 0.8426], ["O", "2i", 0.0916, 0.8182, 0.4615], ["O", "2i", 0.0952, 0.4338, 0.343], ["O", "2i", 0.1796, 0.0545, 0.7165], ["O", "2i", 0.1851, 0.0328, 0.2039], ["O", "2i", 0.3132, 0.402, 0.028], ["O", "2i", 0.3287, 0.423, 0.534], ["O", "2i", 0.4223, 0.076, 0.9046], ["O", "2i", 0.4263, 0.7005, 0.2944], ["O", "2i", 0.4273, 0.6835, 0.7783], ["O", "2i", 0.476, 0.1161, 0.4106]], "relaxed_in": "r²SCAN", "starting_structure": "a guess, made by putting other elements into another crystal's structure, and relaxing or resizing it with learned potentials"}, "ground_state": {"method": "r²SCAN", "program": "our DFT code", "energy_above_hull_meV_per_atom": 10, "magnetic_order": "none"}, "notes_on_the_results": {"notes": ["Aligned by the mean electrostatic potential, HSE06's valence-band top lies 0.73 eV below r²SCAN's, and its conduction-band bottom 0.34 eV above r²SCAN's, whose gap is 5.05 eV with the supercell's settings. These values leave out spin–orbit coupling, which hardly changes the ground state's gap. HSE06 can make a gap this wide too narrow, and both limits too hopeful. In our tests the limits were up to 0.7 eV too hopeful in main-group oxides and nitrides, and the gaps fell shortest in salts, while those of titanates and a tantalate were about right. The chemical potentials are bounded by the crystal's competing phases, calculated in our DFT code with r²SCAN at 0 K, and by O₂ at 1000 K and 1 bar, with free energies from CODATA and the NIST-JANAF tables. Any lower form of its own formula is ignored.", "p-type limit: 2.00 eV, counted from the valence-band top into the gap. With the Fermi level there, Hf on Y (+) costs nothing. This is in the growth that favours p-type doping most, with chemical potentials, counted from the elements at 0 K, of −8.03 eV for Y, −9.37 eV for Hf and −1.10 eV for O, in equilibrium with O₂ gas at 1000 K and 1 bar and solid Y₂O₃ from the Materials Project.", "In that growth, with the Fermi level at the valence-band top, the formation energies, in the order in which the donors would pin it, are −2.00 eV for Hf on Y (+), −2.34 eV for the O vacancy (2+), −4.16 eV for interstitial Hf (4+), −1.38 eV for interstitial Y (3+), −2.72 eV for Hf on O (6+), −0.57 eV for Y on O (5+), 0.21 eV for interstitial Hf (3+, spin 1/2), 0.48 eV for Hf on O (5+, spin 1/2), 2.37 eV for Y on O (4+, spin 1/2), 3.25 eV for Hf on O (4+), 4.21 eV for O on Hf (4+), 1.49 eV for the O vacancy (+, spin 1/2), 4.57 eV for O on Hf (3+, spin 1/2), 3.27 eV for interstitial Y (2+, spin 1/2), 5.50 eV for Y on O (3+), 6.71 eV for Hf on O (3+, spin 1/2), 4.57 eV for O on Y (2+, spin 1/2), 5.75 eV for O on Hf (2+, spin 1), 9.49 eV for Y on O (2+, spin 1/2), 5.30 eV for O on Y (+, spin 1), 10.77 eV for Hf on O (2+, spin 1), 6.97 eV for O on Hf (+, spin 1/2), 13.99 eV for Y on O (+, spin 1) and 15.21 eV for Hf on O (+, spin 1/2). Hf on Y (+) has 7 O at 2.03 to 2.82 Å, where Y had 7 O at 2.20 to 2.62 Å.", "n-type limit: 1.41 eV, counted from the conduction-band bottom into the gap. With the Fermi level there, Y on Hf (−) costs nothing. This is in the growth that favours n-type doping most, with chemical potentials, counted from the elements at 0 K, of −1.13 eV for Y, −0.05 eV for Hf and −5.73 eV for O, in equilibrium with solid Y₂Hf₄O₁₁ from our own calculations and solid Hf₆O (structure by analogy). The limit depends on how stable solid Y₂Hf₄O₁₁ and solid Hf₆O really are, for which only a predicted structure was used.", "In that growth, with the Fermi level at the conduction-band bottom, the formation energies, in the order in which the acceptors would pin it, are −1.41 eV for Y on Hf (−), −1.91 eV for interstitial O (2−), −1.33 eV for the Hf vacancy (4−), −0.93 eV for the Y vacancy (3−), −1.43 eV for O on Y (5−), −1.25 eV for O on Hf (6−), 2.22 eV for O on Hf (5−, spin 1/2), 2.47 eV for O on Y (4−, spin 1/2), 3.62 eV for Hf on O (4−), 3.00 eV for the Hf vacancy (3−, spin 1/2), 4.55 eV for Y on O (4−, spin 1/2), 5.32 eV for O on Hf (4−), 4.84 eV for Y on O (3−, spin 1), 3.79 eV for the Y vacancy (2−, spin 1/2), 5.92 eV for O on Y (3−), 4.64 eV for Hf on O (2−), 5.37 eV for Y on O (2−, spin 3/2), 8.89 eV for O on Hf (3−, spin 1/2), 9.70 eV for O on Y (2−, spin 1/2), 5.21 eV for Hf on O (−, spin 1/2), 6.12 eV for Y on O (−, spin 1), 12.65 eV for O on Hf (2−), 13.66 eV for O on Y (−) and 17.12 eV for O on Hf (−, spin 1/2). Y on Hf (−) has 7 O at 2.20 to 2.54 Å, where Hf had 7 O at 2.06 to 2.51 Å.", "O on Y (3+) is left out, since it doesn't hold that charge here, and takes electrons from the valence band or from distant atoms. Hf on O (3−) is left out, since it doesn't hold that charge here, and gives electrons to the conduction band or to distant atoms. Whether a defect holds a charge was tested only in PBEsol or r²SCAN, so a state that is left out might be held with the Fermi level between r²SCAN's band edge and HSE06's.", "The remaining notes are on the crystal's structure and ground state.", "The crystal lies 10 meV per atom above another structure of this formula, one from our own calculations in space group P-1 too but with its atoms arranged differently."]}, "run_times": {"this_property": ["Our DFT code, r²SCAN single point (38 atoms, 24 k-points): 10 s on 16 vCPUs (AMD EPYC).", "Our DFT code, HSE06 single point with band energies (38 atoms, 12 k-points, bands at 6 k-points): 7.8 min on 16 vCPUs (AMD EPYC).", "Our DFT code, r²SCAN single point with band energies (38 atoms, 50 k-points, bands at 4 k-points): 20 s on 16 vCPUs (Intel Xeon).", "Our DFT code, r²SCAN DFPT Γ-point phonons, permittivity and Born charges with their ground state (38 atoms, 24 k-points, further k-points of its own for the field's response): 3.6 min on 16 vCPUs (AMD EPYC).", "pydefect, finite-size charge corrections, 204 runs: 2 to 4 s each on 4 vCPUs, summing to 8.2 min.", "Its runs, timed or not, include those on the perfect crystal, and any on an element, but not those behind its hull of competing phases."]}}